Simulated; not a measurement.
{"formula": "Tl2NiAsF6", "space_group": "P-1", "property": "magnetic ground state among collinear orders", "method": {"name": "r²SCAN+U (U = 2.4 eV on Ni)", "program": "dft", "known_error": "On oxides and halides with a U in our tests, it told rightly whether a magnet has a net moment or is an antiferromagnet in 158 of 184, missed measured ordered moments by 0.3 μB on average, and gave an order to 10 of 11 that really have none. Its competing phases and elements may have used any of our builds. Put on one zero, their energies agreed within 0.13 meV per atom in nine of ten, but about one magnetic run in fifty ended in another state."}, "notes": ["The moments are spins alone, and a site's is that within a sphere whose radius is about 0.4 of its atom's shortest bond.", "A label such as F1 counts that element's sites, in the structure's order.", "The values with spin–orbit coupling rest on a further run, with no atom moved and the spins started along c. All the others leave it out.", "In our tests on five chlorides and bromides, the gap in r²SCAN with a U was up to 1.5 eV too narrow. We have tested no fluoride, whose gap may be several eV too narrow."], "caution": "Some of these results are doubtful; see the notes after them.", "values": {"magnetic_order": "antiferromagnetic", "kind_of_order_is_decided_in_this_method": true, "net_moment_μB_per_formula_unit": 0.0, "site_moments_μB": {"Ni": [1.74, -1.74], "As": [0.21, -0.21], "F1": [0.05, -0.05], "F2": [0.03, -0.03]}, "with_spin_orbit": {"sizes_of_spin_moments_μB": {"Ni": 1.74, "As": 0.21}}, "without_it_on_the_same_k_points": {"sizes_of_spin_moments_μB": {"Ni": 1.74, "As": 0.21}}, "list_of_orders": [{"order": "the ground state's order (spins opposed in all of the Ni–Ni pairs at 5.21 Å, all at 5.64 Å and none at 6.22 Å)", "energy_meV_per_magnetic_atom": -10.9}, {"order": "spins opposed in all of the Ni–Ni pairs at 5.21 Å, all at 5.64 Å and all at 6.22 Å", "energy_meV_per_magnetic_atom": -10.3}, {"order": "spins opposed in none of the Ni–Ni pairs at 5.21 Å, none at 5.64 Å and all at 6.22 Å", "energy_meV_per_magnetic_atom": -5.2}, {"order": "parallel spins", "energy_meV_per_magnetic_atom": 0}]}, "structure": {"cell": {"a": 5.177, "b": 5.636, "c": 6.231, "alpha": 69.73, "beta": 75.41, "gamma": 91.15}, "sites": [["Tl", "2i", 0.2389, 0.7377, 0.5215], ["Ni", "1a", 0, 0, 0], ["As", "1e", 0.5, 0.5, 0], ["F", "2i", 0.1697, 0.6707, 0.0892], ["F", "2i", 0.23, 0.1196, 0.6688], ["F", "2i", 0.2636, 0.1639, 0.1182]], "relaxed_in": "r²SCAN+U (U = 2.4 eV on Ni)", "starting_structure": "a calculated one from the Alexandria database"}, "ground_state": {"method": "r²SCAN+U", "program": "dft", "energy_above_hull_meV_per_atom": 171}, "notes_on_the_results": {"notes": ["By their coarse meshes of k-points, the list's energies can be several meV off.", "Spins are opposed in all of the Ni–Ni pairs at 5.18 Å and in all at 5.64 Å. The spins form alternating (1 −1 0) layers, 3.8 Å apart.", "This is the lowest state found from nine collinear starts. The list's distances and energies, per Ni, are from rougher runs with fewer k-points, on the structure relaxed from parallel spins. With the two compared states relaxed and with the full k-points, this state lies 11.8 meV per Ni below parallel spins. The list leaves out further states, from +286 up."]}}